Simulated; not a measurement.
{"formula": "CuZnF4", "space_group": "C2/c", "property": "surface energy and band edges", "of": {"face": "(1 0 1)", "termination": "2 F, with CuZn at 0.17 Å beneath it as cut"}, "method": {"name": "r²SCAN on a slab, with HSE06 for the band edges that are marked so", "program": "dft", "known_error": "Magnets with a gap are untested, and on ten faces of other crystals ionisation energies were on average 0.8 eV too low in r²SCAN and 0.4 eV off in HSE06, and up to 1.7 and 1.1 too low."}, "notes": ["The slab was started in the crystal's magnetic order, and no other was tried at the face.", "The band edges are the crystal's own, and leave out the face's states in the gap.", "The moments are sizes, for each element's outermost atoms, however deep those lie. Each is within a sphere whose radius is about 0.4 of its atom's shortest bond, so a change in that bond at the face changes the value by that alone.", "The slab's atoms weren't shaken in DFT, so any distortion that orders the orbitals at the face may have been missed. In our tests with a U on six faces whose ions have a choice of orbitals, shaking lowered two surface energies, by 12 and 23%.", "The slab is bare and stoichiometric. A learned potential (PET-OMat) chose its cut and starting positions, from which r²SCAN relaxed it, with its middle held. A reconstruction may have been missed.", "The remaining notes are on the crystal's structure and ground state.", "r²SCAN can choose the wrong magnetic order, or give one to a crystal that really has none."], "caution": "Some of these results are doubtful; see the notes after them.", "values": {"surface_energy_J_per_m2": 0.59, "ionisation_energy_eV": 7.78, "electron_affinity_eV": 5.72, "ionisation_energy_hse06_eV": 9.63, "electron_affinity_hse06_eV": 4.34, "gap_at_face_eV": 1.67, "empty_surface_states_below_conduction_bottom_eV": 0.39, "tensile_surface_stress_averaged_over_directions_N_per_m": 0.8, "outer_atoms_move_out_from_slab_middle_A": {"F": {"least": -0.14, "greatest": 0.06}}, "moment_within_spheres_of_topmost_atoms_μB": {"Cu": 0.76}, "their_moment_within_spheres_in_the_crystal_μB": {"Cu": 0.77}}, "structure": {"cell": {"a": 10.888, "b": 5.546, "c": 4.901, "beta": 112.82}, "sites": [["Cu", "4c", 0.25, 0.25, 0], ["Zn", "4e", 0, 0.1966, 0.25], ["F", "8f", 0.108, 0.1059, 0.6784], ["F", "8f", 0.1349, 0.3818, 0.1707]], "relaxed_in": "r²SCAN", "starting_structure": "a calculated one from the Alexandria database", "slab": {"atoms": 120, "thickness_A": 18.1, "surface_cell": {"a": 5.55, "b": 13.56, "gamma": 90.0}}}, "ground_state": {"method": "r²SCAN", "program": "dft", "energy_above_hull_meV_per_atom": 34, "magnetic_order": "antiferromagnetic"}, "notes_on_the_results": {"notes": ["Relaxing forms new Cu–F bonds of 1.91 Å in place of severed ones.", "The surface stress isn't converged with thickness: a thinner slab gives 0.5 N/m.", "The cut breaks 5.3 Cu–F (1.90 Å) and 5.3 Zn–F (2.03 Å) bonds per nm², besides 5.3 Cu–F (2.60 Å) contacts, for the two new faces together.", "The remaining notes are on the crystal's structure and ground state.", "Learned potentials relaxed some other structures of this formula and put them higher, and DFT didn't calculate them, so one may still be lower.", "Without a U, the gap in r²SCAN of a compound with moments on an open d shell can be several times too narrow."]}, "run_times": {"this_property": ["The learned potential PET-OMat, first guess at the structure, which DFT may not use (24 atoms): 11 s on 4 vCPUs (Intel Xeon).", "The learned potential PET-OMat, screening and relaxations of candidate slabs, 3 runs (at most 96 atoms): from 65 s (1 face) to 9.4 min (14 faces) on 16 vCPUs (Intel Xeon), summing to 12 min.", "r²SCAN relaxation in a fixed cell, 6 runs (spin-polarised, cell with vacuum): from 49 s (48 atoms, 8 k-points, 7 steps) to 3.4 min (120 atoms, 8 k-points, 5 steps) on 16 vCPUs (AMD EPYC), summing to 11 min.", "r²SCAN single point, 12 runs (spin-polarised): from 6 s (24 atoms, 50 k-points) to 2.5 min (72 atoms, 10 k-points, cell with vacuum) on 16 vCPUs, summing to 11 min.", "r²SCAN single point with band energies, 3 runs (spin-polarised, cell with vacuum): from 2.3 min (72 atoms, 10 k-points, bands at 22 k-points) to 5.9 min (120 atoms, 10 k-points, bands at 22 k-points) on 16 vCPUs (AMD EPYC), summing to 13 min.", "r²SCAN single point with band energies (24 atoms, 30 k-points, bands at 1 k-point, spin-polarised): 25 s on 4 vCPUs (AMD EPYC).", "HSE06 single point with band energies (24 atoms, 30 k-points, bands at 4 k-points, spin-polarised): 47 s on 16 vCPUs (AMD EPYC).", "HSE06 single point, 3 runs (spin-polarised, cell with vacuum): from 2.7 min (48 atoms, 6 k-points) to 5.9 min (72 atoms, 6 k-points) on 16 vCPUs (AMD EPYC), summing to 12 min.", "Together these used 16 vCPU-hours.", "These runs were for 3 cuts of its faces together."]}}